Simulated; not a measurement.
{"formula": "TiFe", "space_group": "Pm-3m", "property": "the elastic constants, and the bulk, shear and Young's moduli", "method": {"name": "small strains, starting from the crystal as relaxed in vdW-DF2", "program": "VASP 6.6.1", "run_in": "vdW-DF2", "as_run": ["VASP strained the relaxed crystal, in vdW-DF2."], "in_general": "The cell is strained slightly along each independent direction, its atoms are relaxed, and the elastic constants are read from the stresses, in the ground state's own method and magnetic order. The moduli are Hill's means for a dense polycrystal at 0 K. They say how a perfect crystal gives at first, and nothing of when it yields or breaks. Our DFT code, VASP or ABINIT gives the forces and stresses, and our own scripts fit the constants to them. Outside our DFT code they also relax the atoms, and they correct VASP's stress for its cutoff."}, "notes": ["VASP strained the relaxed crystal, in vdW-DF2."], "values": {"bulk_modulus_in_GPa": 174, "shear_modulus_in_GPa": 88, "Young's_modulus_in_GPa": 225}, "structure": {"cell": {"a": 3.003}, "sites": [["Ti", "1a", 0, 0, 0], ["Fe", "1b", 0.5, 0.5, 0.5]], "relaxed_in": "vdW-DF2", "starting_structure": "a measured one from the Crystallography Open Database"}, "notes_on_the_results": {"notes": ["Elastic constants in GPa (atoms relaxed under strains of about 2%): C₁₁ = 343, C₁₂ = 89.5, C₄₄ = 68.3.", "A polycrystal, by Hill's mean: bulk modulus 174 GPa, shear modulus 87.7 GPa, Young's modulus 225 GPa, Poisson's ratio 0.28."]}, "run_times": {"this_calculation": ["The learned potential PET-OMat, finite-difference Hessian to precondition DFT's relaxation, 2 runs (2 atoms): 1 s each on 4 vCPUs (Intel Xeon).", "VASP, vdW-DF2 relaxation in a fixed cell for the elastic constants, 2 runs (2 atoms, 27×27×27 k-mesh, 1 step): 3.7 to 4.0 min each on 16 vCPUs.", "Together these used 2.1 vCPU-hours."]}}